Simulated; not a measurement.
{"formula": "RhGa3", "space_group": "P4_2/mnm", "property": "relaxed structure and ground state", "method": {"name": "r²SCAN+D3", "program": "dft", "in_general": "The crystal is relaxed with density functional theory in a plane-wave PAW code, using r²SCAN+D3, with spin. That is r²SCAN, a meta-GGA functional, with the D3(BJ) correction for dispersion forces. DFT starts from a learned potential's guess (PET-MAD or PET-OMat) where that lies near the starting structure, and from the starting structure too where the guess goes far. A few collinear magnetic orders are tried wherever a moment survives, and the relaxation keeps the starting symmetry unless such an order lowers it. All this is at 0 K, for perfectly ordered crystals, without zero-point energy, spin–orbit coupling or a Hubbard U. D3 adds an attraction between pairs of atoms, whose strength goes by their elements and their numbers of neighbours. It is used with Becke–Johnson damping and without its three-body term. D4 has one, but its pair terms differ too, since they depend on charges and have other fitted numbers. In the binding between layers, chains or molecules, that difference outweighed the triples in about half of 38 crystals that we compared. For some elements the pairs' strength can change abruptly with the number of neighbours, which put steps of up to 75 meV per atom in the energies of their measured crystals as we scaled the cells. Such steps turned up with Cr, Mn, Fe, Co, Ni, Ge, Mo, Tc, Ru, Pd, In, Sn, W, Re, Tl and Pb, though seldom with some of them."}, "values": {"volume_Å3_per_atom": 17.01, "density_g_per_cm3": 7.62, "formation_energy_eV_per_atom": -0.426, "band_gap_eV": 0.0, "magnetic_order": "none"}, "structure": {"cell": {"a": 6.463, "c": 6.513}, "sites": [["Rh", "4f", 0.1586, 0.1586, 0], ["Ga", "4c", 0, 0.5, 0], ["Ga", "8j", 0.3579, 0.3579, 0.246]], "relaxed_in": "r²SCAN+D3", "starting_structure": "a calculated one from the Materials Project", "before_relaxation": {"space_group": "P4_2/mnm", "cell": {"a": 6.484, "c": 6.594}, "sites": [["Rh", "4f", 0.1601, 0.1601, 0], ["Ga", "4c", 0, 0.5, 0], ["Ga", "8j", 0.3571, 0.3571, 0.2493]]}}, "notes_on_the_results": {"notes": ["Relaxed RhGa₃: space group P4_2/mnm, 16 atoms in the primitive cell, 17.01 Å³ per atom, 7.62 g/cm³", "Neighbours: Rh has 8 Ga (4 at 2.43 and 4 at 2.55 Å) and 1 Rh at 2.90 Å. Ga1 has 2 Rh at 2.43 Å (180° apart) and 8 Ga (4 at 2.96 and 4 at 2.99 Å). Ga2 has 3 Rh (1 at 2.43 and 2 at 2.55 Å) and 5 Ga (1 at 2.60, 2 at 2.96 and 2 at 2.99 Å).", "Formation energy: −0.426 eV per atom, from fcc Rh (space group Fm-3m) and α-Ga (space group Cmce).", "Magnetism: no moments survive from a start with parallel spins.", "Band gap (r²SCAN+D3): none, as the valence and conduction bands overlap, by at least 0.52 eV. The density of states at the Fermi level, averaged over about 0.1 eV, is 0.14 per eV per atom."]}, "run_times": {"this_calculation": ["r²SCAN+D3 single point, 4 runs (16 atoms): from 8 s (128 k-points, light settings) to 16 s (320 k-points) on 4 vCPUs (AMD EPYC), summing to 48 s.", "r²SCAN+D3 relaxation (16 atoms, 128 k-points, 8 steps): 21 s on 16 vCPUs (Intel Xeon).", "r²SCAN+D3 single point with band energies, 2 runs (16 atoms, 180 k-points): 15 s (bands at 97 k-points) and 55 s (bands at 271 k-points) on 16 vCPUs.", "r²SCAN+D3 single point with band energies, 2 runs (16 atoms, 180 k-points): 13 s (bands at 7 k-points) and 15 s (bands at 16 k-points) on 4 vCPUs (AMD EPYC).", "s-dftd3, D3 dispersion energies at several volumes (16 atoms): 1 s on 4 vCPUs (Intel Xeon).", "Together these used 29 vCPU-minutes."]}}